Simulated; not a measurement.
{"formula": "C10H15NO2", "space_group": "P-1", "property": "refractive index and optical absorption", "method": {"name": "r²SCAN+rVV10 by independent particles, moved to HSE06's gap, without excitons, local fields, phonons or spin–orbit coupling", "program": "dft", "known_error": "In our tests on three crystals of molecules or rare-gas atoms the refractive index was 6 to 9% too high, partly because their relaxed cells are denser than the measured ones."}, "notes": ["Local fields, which are strong in a molecule or a molecular ion, would lower the index most along its bonds, and can halve the birefringence, though they hardly changed a carbonate's.", "The onsets rest on HSE06's gap, which is too narrow in such crystals, and leave out excitons, which lower a real edge and so take back much of that error, or reverse it. In our two tests, that gap lay 0.3 and 0.4 eV above the measured edge of absorption.", "Coordinates of k are in the reciprocal axes of the conventional cell.", "The remaining notes are on the crystal's structure and ground state.", "In a crystal of molecules, the gap in r²SCAN+rVV10 was typically 35 to 45% narrower than by G₀W₀ in our tests."], "caution": "Some of these results are doubtful; see the notes after them.", "structure": {"cell": {"a": 6.839, "b": 8.54, "c": 8.847, "alpha": 70.29, "beta": 72.46, "gamma": 80.49}, "sites": [["C", "2i", 0.0197, 0.2424, 0.1299], ["C", "2i", 0.0437, 0.9066, 0.7161], ["C", "2i", 0.072, 0.7535, 0.0048], ["C", "2i", 0.2628, 0.8265, 0.973], ["C", "2i", 0.2767, 0.6496, 0.2543], ["C", "2i", 0.2745, 0.9229, 0.6667], ["C", "2i", 0.3186, 0.6796, 0.4007], ["C", "2i", 0.3387, 0.9528, 0.8053], ["C", "2i", 0.3495, 0.4733, 0.2466], ["C", "2i", 0.3627, 0.7781, 0.0924], ["H", "2i", -0.0045, 0.8915, 0.615], ["H", "2i", 0.0331, 0.6419, 0.8369], ["H", "2i", 0.0363, 0.9788, 0.2596], ["H", "2i", 0.1865, 0.2427, 0.0816], ["H", "2i", 0.2433, 0.5903, 0.5174], ["H", "2i", 0.2631, 0.806, 0.404], ["H", "2i", 0.2772, 0.3826, 0.364], ["H", "2i", 0.2756, 0.0775, 0.8127], ["H", "2i", 0.3134, 0.4517, 0.1435], ["H", "2i", 0.3181, 0.0265, 0.5524], ["H", "2i", 0.3568, 0.8095, 0.6408], ["H", "2i", 0.4842, 0.6648, 0.3862], ["H", "2i", 0.5058, 0.9536, 0.7761], ["H", "2i", 0.5081, 0.8257, 0.0744], ["H", "2i", 0.5161, 0.4575, 0.2263], ["O", "2i", 0.0512, 0.6708, 0.2912], ["O", "2i", 0.1925, 0.3913, 0.7944], ["N", "2i", 0.0253, 0.326, 0.8419]], "relaxed_in": "r²SCAN+rVV10", "starting_structure": "a measured one from the Crystallography Open Database"}, "values": {"refractive_index_at_long_wavelengths": 1.7, "electronic_permittivity": 2.89, "refractive_index_at_589_nm": 1.75, "refractive_index_at_589_nm_by_polarisation": {"at 26° from b": 1.57, "at 23° from c": 1.75, "at 27° from a": 1.91}, "birefringence_at_long_wavelengths": 0.268, "birefringence_at_589_nm": 0.347, "abbe_number": 17, "onset_of_direct_absorption_at_1_per_μm_eV": 3.59, "onset_above_band_gap_eV": 0.04, "onset_of_direct_absorption_at_10_per_μm_eV": 3.65, "direct_absorption_at_589_nm_per_μm": 0, "efficiency_of_an_ideal_solar_cell_0.5_μm_thick_by_direct_absorption_percent": 0.9}, "ground_state": {"method": "r²SCAN+rVV10", "program": "dft", "energy_above_hull_meV_per_atom": 249, "magnetic_order": "none"}, "notes_on_the_results": {"notes": ["Every transition is moved up by 0.86 eV, which makes the least direct gap 3.57 eV, as in HSE06. The band gap in HSE06 is 3.55 eV, and without phonons nothing is absorbed between the two.", "The transition across r²SCAN+rVV10's least direct gap, at the zone-boundary point k = (0, 0.5, 0.5), is forbidden or nearly so: its Kane energy 2|p|²/m is under 0.01 eV. The first transition at that point whose mean Kane energy is 1 eV or more lies 2.19 eV higher. But absorption is strong just above that gap, so the transition across the least direct gap doesn't describe the edge.", "Some polarisation reaches 1 per μm at 3.58 eV, but from 4.26 to 5.30 eV none does, and only at 5.62 eV do they all. The first polarisation lies at 34° from a and the last at 32° from a, 50° apart. In between, the strongest absorption falls back to 0.00 per μm, at 4.26 eV.", "Up to 11 eV, the mean ε₂, smoothed by 0.1 eV, has peaks of 4.0 at 3.9 eV, 1.8 at 5.9 eV and 1.2 at 8.7 eV.", "A weaker band lies below the main absorption, and the onset at 1 per μm may be either's."]}, "run_times": {"this_property": ["HSE06 single point with band energies (56 atoms, 24 k-points, bands at 4 k-points): 33 s on 32 vCPUs (Intel Xeon).", "r²SCAN+rVV10 single point with independent-particle optics (56 atoms, 36 k-points, 194 bands, k·p interpolation between the k-points): 36 s on 16 vCPUs (Intel Xeon).", "r²SCAN+rVV10 single point with independent-particle optics (56 atoms, 36 k-points, 1 k-point for the optics, 75 empty bands): 18 s on 16 vCPUs (AMD EPYC).", "Together these used 32 vCPU-minutes."]}}